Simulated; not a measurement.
{"title": "On bare bixbyite Y₂O₃(111), SOCl₂ hands one Cl to one Y atom, while the rest of it bonds to an O atom", "sort": "barrier of a ligand's transfer to an oxide", "process": "A model of a step in thermal atomic layer etching. Materials and reagents are varied systematically, so this pair needn't be a known or workable etch.", "equation": "O* + SOCl₂ → O–SOCl* + Cl*", "notation": "A star marks what is bound to the surface. Each gas is the one written molecule, though some would condense or form dimers, as those of Al and Ga do strongly.", "surface": "bare bixbyite Y₂O₃(111). The reacting atom is one of the top Y atoms, chosen for its low coordination. It starts with 5 O as neighbours. Only paths that hand the ligand to that atom were searched.", "series": [{"series": "On oxides, SOCl₂ hands one Cl to a metal atom, while the rest of it bonds to an O atom", "what_changes": "the surface", "here": "bare bixbyite Y₂O₃(111)"}, {"series": "On the (111) face of a bixbyite oxide, SOCl₂ hands one Cl to a metal atom, while the rest of it bonds to an O atom", "what_changes": "the compound", "here": "Y₂O₃"}, {"series": "On bare bixbyite Y₂O₃(111), a reagent hands one Cl to one Y atom, while the rest of it bonds to an O atom", "what_changes": "the reagent", "here": "SOCl₂"}], "method": {"slab": "The slab was cut from the bulk crystal, with 3 trilayers, of which the lowest is held. Its back is bare and relaxed. For this record DFT relaxed all but the 40 held atoms of the slab's 120 (Y₄₈O₇₂), in a periodic cell of 14.97 by 14.97 Å at 120° (1.94 nm²) that is 25 Å high.", "dft": "Plane-wave PAW DFT, with a cutoff of 540 eV (around which the plane waves fade out), the Γ point alone, Gaussian smearing of 0.02 eV and a dipole correction. Each gas is one molecule in a box, at the same cutoff. Structures were converged on r²SCAN+rVV10's own forces, to 0.03 eV/Å unless a doubt says otherwise, by our optimiser, in which a learned potential only chooses the next point. Each energy is then a single point with a search for lower electronic states, magnetic ones included. The values in HSE06-D3(BJ), rev-vdW-DF2, RPBE and ωB97M-V are such single points on r²SCAN+rVV10's structures, and not those methods' own minima or saddles. RPBE has no dispersion term, so can put a state that dispersion binds, as it does a large adsorbed molecule, far too high.", "search": "Paths were searched with the potential PET-MAD (PET-MAD-S 1.6, learned from r²SCAN without spin), with D3(BJ) added. From 16 choices of reacting atoms it relaxed 224 poses with the bonds half made, tried to climb from 42 of them to saddles, and drove the bonds from 52 other starts, and found 29 paths, repeats included. The choices were of these sorts: S goes to a bridging O of the same Y atom; S goes to a bridging O that isn't bonded to that Y atom. 3 of the lowest paths were then tried in DFT. The record gives one that runs downhill from the gas if there is one, and otherwise the lowest, preferring those without side reactions. Each saddle has a negative curvature in DFT, and was followed down on both sides. A lower path, or another reaction altogether, may exist. The chosen path began with the reagent's centre already on the anion, so DFT also sought the way there, by drawing that bond apart. DFT relaxed the adsorbed complex from a given start, which came from a separate calculation of how this gas splits on this face.", "zero_point_terms": "They are harmonic, from the vibrations of 12 atoms at and around the reacting bonds, with all the others held.", "warnings": "The optimiser's points go through the program's interface for dynamics, which can warn of a trajectory's energy whenever the search jumps to an unrelated structure. A real change of electronic state at a given structure shows against its single point, and is then listed as a doubt."}, "known_errors": ["This sort of step hasn't been checked against measurements on surfaces.", "A search with twice the effort and another seed led DFT to a highest saddle or a product over 0.1 eV lower in 8 of 28 repeated cases (by up to 1.19 eV), and to another sort of outcome in 3. On bare oxides alone, it found a lower one in 4 of 7. A finer k-mesh changed 14 cases' energies by 0.003 eV on average (0.4% of their mean size), and by at most 0.01.", "Molecules and crystals passed our check of the changes between like cases, against measured or tabulated enthalpies, which include the vibrations that these energies lack. r²SCAN+rVV10's mean errors, with their shares of the enthalpies' mean size, were 0.17 eV (5%) for 19 sublimations of halides, 0.10 eV (9%) for 13 gaseous dimers and adducts, 0.31 eV (33%) for 9 gas reactions that each exchange two to four F for Cl (half of it from InF₃ alone) and 0.33 eV (35%) for 4 reactions that form gaseous acetylacetonates. In the first two groups its values mostly lie above the enthalpies. On r²SCAN+rVV10's structures the four shares were 4, 8, 50 and 52% in HSE06-D3(BJ); 11, 10, 39 and 46% in rev-vdW-DF2; 43, 42, 41 and 53% in RPBE; 4, 5, 35 and 24% in ωB97M-V.", "Energies are electronic ones, extrapolated to no smearing, with no zero-point, thermal or entropy terms and no spin–orbit coupling. They hold for this slab and coverage, and the slab's size wasn't varied for this case.", "Products in which the halogen has also taken the site of one of the surface's O weren't sought, so the series leave out the few that turned up. "], "doubts": ["Some of these results are doubtful; see the notes after them."], "reacting_bonds": {"site_and_mechanism": "S goes to a bridging O of the same Y atom", "bonds_to_form": ["Cl123–Y106", "S121–O111"], "bonds_to_break": ["S121–Cl123"], "bonds_free_to_break_or_stay": ["O111–Y106"]}, "outcome": "One saddle was found on the path.", "values": [{"quantity": "barrier", "definition": "The energy of the saddle less that of the adsorbed complex. The path itself starts 0.63 eV above the latter, and no barrier between those two was calculated.", "eV": {"r²SCAN+rVV10": 0.89, "HSE06-D3(BJ)": 0.88, "rev-vdW-DF2": 0.89, "RPBE": 0.95, "ωB97M-V": 0.99}, "agreement": "The slab's 4 methods with dispersion span 0.11 eV, or 12% of r²SCAN+rVV10's value.", "zero_point_term_to_add_eV": {"r²SCAN+rVV10": 0.0}}, {"quantity": "saddle's energy from the gas", "definition": "The energy of the saddle less that of the reactants apart. It's negative where the saddle lies below the gas's level.", "eV": {"r²SCAN+rVV10": -0.83, "HSE06-D3(BJ)": -0.92, "rev-vdW-DF2": -0.62, "RPBE": 0.2, "ωB97M-V": -0.6}, "agreement": "The slab's 4 methods with dispersion agree on the sign, and span 0.32 eV, or 39% of r²SCAN+rVV10's value. RPBE, without dispersion, has the opposite sign to r²SCAN+rVV10.", "zero_point_term_to_add_eV": {"r²SCAN+rVV10": 0.02}}, {"quantity": "reverse barrier", "definition": "The energy of the saddle less that of the path's end.", "eV": {"r²SCAN+rVV10": 1.18, "HSE06-D3(BJ)": 1.32, "rev-vdW-DF2": 0.93, "RPBE": 0.73, "ωB97M-V": 1.54}, "agreement": "The slab's 4 methods with dispersion span 0.61 eV, or 52% of r²SCAN+rVV10's value.", "zero_point_term_to_add_eV": {"r²SCAN+rVV10": -0.02}}, {"quantity": "adsorption energy", "definition": "The energy of the adsorbed complex less that of the reactants apart. It's negative where the gas binds. That state is a chemically bound adduct, with S121–O112 formed. The whole face wasn't searched.", "eV": {"r²SCAN+rVV10": -1.72, "HSE06-D3(BJ)": -1.8, "rev-vdW-DF2": -1.52, "RPBE": -0.75, "ωB97M-V": -1.59}, "agreement": "The slab's 4 methods with dispersion agree on the sign, and span 0.28 eV, or 16% of r²SCAN+rVV10's value. RPBE, without dispersion, has the same sign as r²SCAN+rVV10.", "zero_point_term_to_add_eV": {"r²SCAN+rVV10": 0.02}}, {"quantity": "reaction energy", "definition": "The energy of the path's end less that of the reactants apart. It's negative where the step releases energy. The product is the minimum in which this path ends, and may not be the lowest.", "eV": {"r²SCAN+rVV10": -2.01, "HSE06-D3(BJ)": -2.24, "rev-vdW-DF2": -1.56, "RPBE": -0.54, "ωB97M-V": -2.14}, "agreement": "The slab's 4 methods with dispersion agree on the sign, and span 0.68 eV, or 34% of r²SCAN+rVV10's value. RPBE, without dispersion, has the same sign as r²SCAN+rVV10.", "zero_point_term_to_add_eV": {"r²SCAN+rVV10": 0.05}}, {"quantity": "reaction energy to the lowest product found", "definition": "The same equation's energy, to a product that DFT relaxed from a given start, which came from a separate calculation of how this gas splits on this face. No path to that product is given. This case's series take this value. Its route or site: S goes to a bridging O that isn't bonded to that Y atom. In it Y106 is bonded to O115, O80, O109, O111 and O88; O120 is bonded to S121, Y100, Y93 and Y108; S121 is bonded to O122, O120, Cl124 and Y108; Cl123 is bonded to Y99, Y103 and Y97. In that product the ligand is mainly on another metal atom than the reacting one.", "eV": {"r²SCAN+rVV10": -4.45, "HSE06-D3(BJ)": -4.69, "rev-vdW-DF2": -3.93, "RPBE": -2.98, "ωB97M-V": -4.74}, "agreement": "The slab's 4 methods with dispersion agree on the sign, and span 0.81 eV, or 18% of r²SCAN+rVV10's value. RPBE, without dispersion, has the same sign as r²SCAN+rVV10."}], "rate_constants": {"about": "log₁₀ of rates in s⁻¹ over one saddle at one site, by harmonic transition-state theory. Each takes its method's energies, and r²SCAN+rVV10's quantum vibrations of the atoms that the zero-point terms cover, with those under 50 cm⁻¹ raised to that. The spread is that of the methods with dispersion. It isn't the whole error, since tunnelling, other paths, anharmonic motion and the other atoms' entropy are left out. None is given where a barrier is too low for the theory, or from a molecule that the method binds by under 3kT. They haven't been checked against measurements, and aren't rates of growth or etching.", "tables": [{"of": "From the adsorbed complex over the saddle. The molecule can desorb instead, so this doesn't rank gases by how readily they react.", "rates": [{"celsius": 150, "log10_per_second": {"r²SCAN+rVV10": 1.7, "HSE06-D3(BJ)": 1.8, "rev-vdW-DF2": 1.6, "RPBE": 1.0, "ωB97M-V": 0.5}, "spread_in_decades": 1.3}, {"celsius": 250, "log10_per_second": {"r²SCAN+rVV10": 3.7, "HSE06-D3(BJ)": 3.8, "rev-vdW-DF2": 3.7, "RPBE": 3.2, "ωB97M-V": 2.7}, "spread_in_decades": 1.1}, {"celsius": 350, "log10_per_second": {"r²SCAN+rVV10": 5.1, "HSE06-D3(BJ)": 5.1, "rev-vdW-DF2": 5.1, "RPBE": 4.6, "ωB97M-V": 4.3}, "spread_in_decades": 0.8}]}, {"of": "Backwards from the path's end over the saddle.", "rates": [{"celsius": 150, "log10_per_second": {"r²SCAN+rVV10": -1.6, "HSE06-D3(BJ)": -3.3, "rev-vdW-DF2": 1.3, "RPBE": 3.7, "ωB97M-V": -5.9}, "spread_in_decades": 7.2}, {"celsius": 250, "log10_per_second": {"r²SCAN+rVV10": 1.0, "HSE06-D3(BJ)": -0.3, "rev-vdW-DF2": 3.4, "RPBE": 5.3, "ωB97M-V": -2.4}, "spread_in_decades": 5.8}, {"celsius": 350, "log10_per_second": {"r²SCAN+rVV10": 2.9, "HSE06-D3(BJ)": 1.7, "rev-vdW-DF2": 4.8, "RPBE": 6.4, "ωB97M-V": 0.0}, "spread_in_decades": 4.8}]}]}, "notes": ["The bond S121–O111 is already made at the path's start, so the reagent is chemically bound there. A rough scan in DFT found no higher saddle on the way into that adduct."], "states": {"about": "All of these are r²SCAN+rVV10's, unless a key names another method. An atom's number is its place in the cell, and a bonded neighbour is any atom within about 1.3 times the sum of the covalent radii, which at a saddle can be a mere contact. Energies count from the surface before the step, with any arriving gas far away. An imaginary wavenumber is from DFT's curvature along a direction that the optimiser's model gave, so its size is a lower limit. A slab's gap and edges are those of the whole thin slab at its k-points, surface states and underside included, so they aren't the material's own. Where a molecule has no bound empty level, its LUMO is a state of its box. The dipole is the whole cell's, and is positive where its positive end is on top.", "in_order": [{"state": "the surface before the step", "is": "a minimum", "lengths_Å": {"O111–Y106": 2.24}, "bonded_neighbours_Å": {"Y106": "O115 2.18, O80 2.20, O111 2.24, O109 2.24, O88 2.40", "O111": "Y101 2.23, Y106 2.24, Y104 2.24"}, "bader_charges_e": {"Y106": 2.19, "O111": -1.48}, "gap_eV": {"r²SCAN+rVV10": 3.51, "HSE06-D3(BJ)": 4.38}, "band_edges_from_the_vacuum_eV": {"r²SCAN+rVV10": {"highest_filled": -5.7, "lowest_empty": -2.19}, "HSE06-D3(BJ)": {"highest_filled": -6.37, "lowest_empty": -1.99}}, "dipole_e_Å": 0.0}, {"state": "the arriving gas", "is": "a molecule of SOCl₂", "lengths_Å": {"S121–Cl123": 2.09}, "bonded_neighbours_Å": {"S121": "O122 1.44, Cl123 2.09, Cl124 2.09", "Cl123": "S121 2.09"}, "bader_charges_e": {"S121": 1.76, "Cl123": -0.27}, "homo_lumo_gap_eV": {"r²SCAN+rVV10": 4.44, "HSE06-D3(BJ)": 5.38}}, {"state": "the adsorbed complex", "is": "a minimum off the path, the lowest that was found with the gas whole, which may lie at another site", "energy_eV": -1.72, "lengths_Å": {"S121–Cl123": 2.33, "S121–O112": 1.73, "Cl124–Y94": 2.74}, "bonded_neighbours_Å": {"Y94": "O91 2.17, O86 2.21, O69 2.23, O92 2.26, O112 2.40, Cl124 2.74", "O112": "S121 1.73, Y98 2.37, Y94 2.40, Y101 2.43", "S121": "O122 1.48, O112 1.73, Cl123 2.33, Cl124 2.42, Y101 3.16", "Cl123": "S121 2.33", "Cl124": "S121 2.42, Y94 2.74"}, "bader_charges_e": {"Y94": 2.18, "O112": -1.28, "S121": 1.93, "Cl123": -0.5, "Cl124": -0.52, "sum over the atoms from the gas": -0.39}, "gap_eV": {"r²SCAN+rVV10": 1.76, "HSE06-D3(BJ)": 2.63}, "dipole_e_Å": -1.28, "other_bonds_since_the_reactants": "Y94–Cl124, Y101–S121, Y101–O122 and O112–S121 formed"}, {"state": "the path's start", "is": "a minimum", "energy_eV": -1.09, "lengths_Å": {"Cl123–Y106": 3.01, "S121–O111": 1.88, "S121–Cl123": 2.15, "O111–Y106": 2.35}, "other_bonds_since_the_reactants": "Y101–S121, Y101–O122 and Y104–S121 formed"}, {"state": "the saddle", "is": "a saddle", "energy_eV": -0.83, "lengths_Å": {"Cl123–Y106": 2.74, "S121–O111": 1.69, "S121–Cl123": 2.52, "O111–Y106": 2.44}, "angles_deg": {"S121–Cl123–Y106": 88, "O111–Y106–Cl123": 65, "Cl123–S121–O111": 81, "Y106–O111–S121": 124}, "imaginary_wavenumber_per_cm": 90, "bonded_neighbours_Å": {"Y106": "O115 2.16, O109 2.23, O80 2.25, O88 2.30, O111 2.44, Cl123 2.74", "O111": "S121 1.69, Y104 2.44, Y106 2.44, Y101 2.49", "S121": "O122 1.50, O111 1.69, Cl124 2.26, Cl123 2.52, Y104 3.10, Y101 3.21", "Cl123": "S121 2.52, Y106 2.74"}, "bader_charges_e": {"Y106": 2.2, "O111": -1.29, "S121": 1.81, "Cl123": -0.53, "sum over the atoms from the gas": -0.39}, "gap_eV": {"r²SCAN+rVV10": 1.71, "HSE06-D3(BJ)": 2.67}, "dipole_e_Å": -1.11, "other_bonds_since_the_reactants": "Y101–S121, Y101–O122 and Y104–S121 formed"}, {"state": "the path's end", "is": "a minimum", "energy_eV": -2.01, "lengths_Å": {"Cl123–Y106": 3.11, "S121–O111": 1.56, "S121–Cl123": 3.08, "O111–Y106": 2.59}, "bonded_neighbours_Å": {"Y106": "O115 2.17, O80 2.19, O109 2.21, O88 2.29, O111 2.59, Cl123 3.11", "O111": "S121 1.56, Y101 2.40, Y106 2.59, Y104 2.67", "S121": "O122 1.49, O111 1.56, Cl124 2.10, Y101 3.04", "Cl123": "Y107 2.91, Y106 3.11, Y104 3.16"}, "bader_charges_e": {"Y106": 2.19, "O111": -1.4, "S121": 2.17, "Cl123": -0.81, "sum over the atoms from the gas": -0.29}, "gap_eV": {"r²SCAN+rVV10": 3.02, "HSE06-D3(BJ)": 4.07}, "dipole_e_Å": -0.52, "other_bonds_since_the_reactants": "Y101–S121, Y101–O122, Y104–Cl123 and Y107–Cl123 formed"}]}, "structures": {"about": "Positions in Å of the reacting groups and the atoms that hold them, with the vacuum along +z. The minima and saddles are r²SCAN+rVV10's. The slab is periodic in its plane, so two bonded atoms may be printed a cell apart.", "the path's start": "O80 9.28 3.40 11.12; O88 9.46 0.75 12.42; Y101 11.29 6.45 13.06; Y104 7.59 6.68 13.20; Y106 9.37 2.91 13.27; Y107 5.39 3.34 13.23; O109 7.28 2.20 13.57; O111 9.33 5.20 13.76; O115 11.40 2.31 13.67; S121 9.34 5.80 15.54; O122 10.62 6.53 15.37; Cl123 9.69 3.77 16.14; Cl124 9.10 6.40 17.71", "the saddle": "O80 9.28 3.42 11.15; O88 9.46 0.73 12.44; Y101 11.33 6.49 13.05; Y104 7.58 6.69 13.21; Y106 9.35 2.85 13.32; Y107 5.37 3.34 13.22; O109 7.22 2.17 13.45; O111 9.39 5.21 13.94; O115 11.41 2.31 13.65; S121 9.43 5.78 15.53; O122 10.57 6.73 15.28; Cl123 9.05 3.34 16.01; Cl124 9.98 5.73 17.72", "the path's end": "O80 9.28 3.45 11.20; O88 9.46 0.73 12.44; Y101 11.41 6.56 12.99; Y104 7.57 6.63 13.28; Y106 9.28 2.84 13.31; Y107 5.41 3.38 13.26; O109 7.20 2.09 13.25; O111 9.72 5.27 14.10; O115 11.35 2.31 13.71; S121 9.92 5.84 15.54; O122 10.90 6.94 15.36; Cl123 7.32 4.21 15.30; Cl124 10.98 4.27 16.46"}, "notes_on_the_results": {"doubts": ["The path's start lies 0.63 eV above the adsorbed complex. No path up to it was converged, so a higher saddle may lie there.", "The potential also found a path 0.3 eV lower, after whose saddle the named product didn't form or hold. So there may be an easier way, as to a neighbouring atom.", "In the adsorbed complex, from which the barrier counts, the gas is bonded to Y94, Y101 and O112 and not to the reacting site. In r²SCAN+rVV10 0.63 eV of that value is its move from there to the path's start."]}, "run_times": ["search for a molecule's low forms with the learned potential OrbMol-v2 (4 atoms): 10 s on 8 vCPUs (AMD EPYC).", "search for the step's paths with the learned potential PET-MAD and D3(BJ) (124 atoms): 9,566 s on 16 vCPUs (Intel Xeon).", "r²SCAN+rVV10 relaxation, with the learned potential PET-MAD choosing the steps, 11 runs (120 to 124 atoms): 59 to 405 s each on 16 vCPUs (AMD EPYC, AMD EPYC 9755, Intel Xeon).", "r²SCAN+rVV10 single point, with a search for lower electronic states, 14 runs (120 to 124 atoms): 111 to 395 s each on 16 vCPUs (AMD EPYC, AMD EPYC 9755, Intel Xeon).", "r²SCAN+rVV10 relaxation of a molecule in the DFT code, with the learned potential PET-MAD choosing the steps (4 atoms): 15 s on 8 vCPUs (AMD EPYC).", "r²SCAN+rVV10 single point of a molecule in the DFT code, with a search for lower electronic states (4 atoms): 20 s on 8 vCPUs (AMD EPYC).", "r²SCAN+rVV10 search for saddles and their ends in the DFT code, with the learned potential PET-MAD choosing the steps, 2 runs (124 atoms): 639 to 1,353 s each on 16 vCPUs (AMD EPYC, Intel Xeon).", "search for the lowest product with the learned potential PET-MAD and D3(BJ) (124 atoms): 544 s on 16 vCPUs (AMD EPYC).", "rev-vdW-DF2 single point, with a search for lower electronic states, 2 runs (120 to 124 atoms): 100 to 388 s each on 16 vCPUs (Intel Xeon).", "RPBE single point, with a search for lower electronic states, 2 runs (120 to 124 atoms): 49 to 59 s each on 16 vCPUs (AMD EPYC 9R45, Intel Xeon).", "HSE06-D3(BJ) single point, with a search for lower electronic states, 2 runs (120 to 124 atoms): 19 to 21 s each on one H100.", "ωB97M-V single point, with a search for lower electronic states, 2 runs (120 to 124 atoms): 40 to 51 s each on one H100.", "rev-vdW-DF2 single point of a molecule in the DFT code, with a search for lower electronic states (4 atoms): 13 s on 8 vCPUs (AMD EPYC).", "RPBE single point of a molecule in the DFT code, with a search for lower electronic states (4 atoms): 8 s on 8 vCPUs (AMD EPYC).", "HSE06-D3(BJ) single point of a molecule in the DFT code, with a search for lower electronic states (4 atoms): 15 s on 8 vCPUs (AMD EPYC).", "ωB97M-V single point of a molecule in the DFT code, with a search for lower electronic states (4 atoms): 36 s on 8 vCPUs (AMD EPYC).", "rev-vdW-DF2 single points on 3 structures in the DFT code, with a search for lower electronic states (124 atoms): 235 s on 16 vCPUs (AMD EPYC).", "RPBE single points on 3 structures in the DFT code, with a search for lower electronic states (124 atoms): 173 s on 16 vCPUs (AMD EPYC).", "HSE06-D3(BJ) single points on 3 structures in the DFT code, with a search for lower electronic states (124 atoms): 61 s on one H100.", "ωB97M-V single points on 3 structures in the DFT code, with a search for lower electronic states (124 atoms): 175 s on one H100.", "r²SCAN+rVV10 force constants by finite differences in the DFT code, 5 runs (120 to 124 atoms): 797 to 1,724 s each on 16 vCPUs (AMD EPYC, AMD EPYC 9755, Intel Xeon).", "r²SCAN+rVV10 force constants by finite differences in the DFT code (4 atoms): 59 s on 8 vCPUs (AMD EPYC).", "rev-vdW-DF2 single points on 2 structures in the DFT code, with a search for lower electronic states (124 atoms): 374 s on 16 vCPUs (AMD EPYC 9755).", "RPBE single points on 2 structures in the DFT code, with a search for lower electronic states (124 atoms): 215 s on 16 vCPUs (AMD EPYC 9755).", "HSE06-D3(BJ) single points on 2 structures in the DFT code, with a search for lower electronic states (124 atoms): 40 s on one H100.", "ωB97M-V single points on 2 structures in the DFT code, with a search for lower electronic states (124 atoms): 115 s on one H100."]}